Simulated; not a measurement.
{"molecule": "IrO2Cl2", "what": "The cross section and rate for the ionisation of dichlorodioxoiridium by electrons, with its polarisability, in the gas", "formula": "Cl2IrO2", "about": "Each species is calculated as one molecule in vacuum, in its lowest form found. Molecules are chosen to fill series, and some have never been made.", "series": ["The ions of MO2Cl2, in the gas", "The ions of IrO2X2, in the gas", "The ions of IrOₙCl2, in the gas", "The ions of IrO2Clₙ, in the gas"], "method": {"structure": "The lowest form found of the neutral, a doublet, from starts that the learned potential OrbMol-v2 proposed. It was relaxed in ωB97X-D3(BJ), in PySCF.", "cross_section": "The binary-encounter-Bethe (BEB) model of Kim and Rudd (Phys. Rev. A 50, 3954), a formula with no fitted constant, on the binding and kinetic energies of Hartree–Fock orbitals from PySCF 2.15.1. Those are in def2-TZVP. The level with the largest share (48%) of the orbital that ωB97X-D3(BJ)'s ion lacks is moved to ωB97M-V's vertical ionisation energy, as is any that lies above that, and the others keep Hartree–Fock's energies, which are often too deep. The rates depend strongly on those levels, so they're rougher than the peak. It's the total over all the ions that a collision gives, but leaves out excitation followed by autoionisation. Orbitals of like energies are listed together. Atoms beyond Ne have that basis uncontracted, and SBKJC core potentials, after Huo and Kim (Chem. Phys. Lett. 319, 576). Ionisation from those cores is left out.", "on_G₀W₀'s_levels": "The same sum, on ωB97X-D3(BJ)'s orbitals in that basis, with their binding energies from PySCF's G₀W₀ (density-fitted, by analytic continuation), and with no level moved. Each estimates a band of the photoelectron spectrum, without spin–orbit coupling, though beyond about 20 eV a real band often breaks up into satellites. Levels that DFT puts deeper than 40 eV only keep DFT's energies, and are marked so. A level's make-up is Löwdin's, in the free atoms' orbitals. Each spin has levels of its own, which only roughly stand for the ion's multiplets.", "dipole_and_polarisability": "ωB97M-V without its VV10 term, in PySCF, with all electrons in x2c-TZVPPall and diffuse functions. The polarisability is the electronic part alone, from the dipole in small static fields."}, "checks_against_measurements": ["On 1 measured peak cross section of a transition metal's compound, BEB on Hartree–Fock's levels is off by 0.30 Å² (2.0%), but that is too few to judge. BEB on G₀W₀'s levels is off by 9.7%.", "The rates, and the cross sections away from the peak, aren't checked.", "On 23 measured first photoelectron bands of transition metals' compounds (mostly closed shells), G₀W₀ is off by a mean of 0.25 eV (2.6%) and at most 0.7 eV, which passes the limit of 5% that was set beforehand. Their deeper levels aren't checked.", "On 16 measured polarisabilities (of hydrides, halides, three metallocenes and OsO4), ωB97M-V is off by a mean of 0.31 Å³ (3.6%), which passes the limit of 6% that was set beforehand, as do its trends. It had no case like this one, so this counts as unchecked."], "doubts": ["Some of these results are doubtful; see the notes after them."], "vertical_ionisation_energy_eV": {"ωB97M-V": 10.28, "PBE0-D3(BJ)": 10.1, "r²SCAN-D4": 9.76, "B2GP-PLYP-D3(BJ)": 9.14, "CCSD(T)": 9.67}, "Hartree–Fock_orbitals_[binding_eV,kinetic_eV,electrons]": [[11.4, 36.0, 1], [11.9, 47.4, 1], [12.0, 40.1, 1, "moved to the ionisation energy"], [12.1, 45.9, 1], [12.5, 29.1, 1], [12.6, 25.6, 1], [13.0, 25.2, 1], [13.6, 29.0, 1], [13.7, 25.3, 1], [15.0, 60.9, 2], [15.1, 42.0, 1], [15.3, 28.2, 1], [15.4, 34.9, 1], [15.8, 47.7, 1], [16.1, 29.9, 1], [17.0, 67.2, 1], [17.3, 50.2, 1], [17.5, 43.0, 1], [18.2, 58.5, 1], [19.0, 62.0, 2], [19.5, 55.2, 1], [20.0, 65.0, 2], [20.5, 59.2, 1], [21.7, 60.4, 1], [29.8, 16.0, 3], [30.4, 15.6, 1], [34.8, 80.7, 1], [35.6, 76.6, 1], [39.0, 84.6, 2], [72.1, 60.4, 5], [72.9, 59.8, 1], [119.9, 46.0, 2], [563.2, 794.7, 4]], "BEB_cross_section_Å²": {"12 eV": 0.123, "15 eV": 1.01, "20 eV": 3.39, "30 eV": 7.35, "50 eV": 11.0, "70 eV": 12.1, "100 eV": 12.1, "200 eV": 10.1, "500 eV": 6.14, "1000 eV": 3.78}, "its_peak": {"eV": 84, "Å²": 12.2}, "BEB_rate_coefficient_for_Maxwellian_electrons_m³_per_s": {"kT = 2 eV": {"value": 1.5e-16, "with_the_methods'_highest_and_lowest_ionisation_energies": [1.5e-16, 1.9e-16]}, "kT = 3 eV": {"value": 1.5e-15, "with_the_methods'_highest_and_lowest_ionisation_energies": [1.5e-15, 1.8e-15]}, "kT = 5 eV": {"value": 1.2e-14, "with_the_methods'_highest_and_lowest_ionisation_energies": [1.2e-14, 1.3e-14]}, "kT = 10 eV": {"value": 7.2e-14, "with_the_methods'_highest_and_lowest_ionisation_energies": [7.2e-14, 7.4e-14]}}, "on_G₀W₀'s_levels": {"G₀W₀_levels_[binding_eV,kinetic_eV,electrons,make-up]": [[10.1, 67.9, 1, "40% O 2p, 36% Ir 5d"], [10.6, 51.8, 2, "44% Cl 3p, 34% Ir 5d"], [11.9, 32.3, 1, "82% Cl 3p"], [12.1, 28.5, 2, "92% Cl 3p"], [12.4, 45.4, 1, "50% Cl 3p, 49% O 2p"], [12.6, 37.9, 2, "70% Cl 3p, 29% O 2p"], [12.9, 38.4, 1, "51% Cl 3p, 44% O 2p"], [13.2, 48.2, 1, "59% O 2p, 39% Cl 3p"], [13.4, 55.2, 1, "74% O 2p, 24% Cl 3p"], [13.5, 43.0, 2, "49% O 2p, 48% Cl 3p"], [13.9, 46.7, 1, "52% O 2p, 41% Cl 3p"], [14.9, 30.8, 2, "64% Cl 3p"], [15.7, 43.0, 1, "49% Ir 5d, 34% Cl 3p"], [15.7, 53.3, 3, "52% Ir 5d, 31% O 2p"], [15.9, 49.4, 1, "42% Ir 5d, 33% O 2p"], [16.7, 61.7, 2, "44% O 2p, 40% Ir 5d"], [16.9, 56.0, 3, "51% Ir 5d, 40% O 2p"], [25.9, 16.3, 4, "90% Cl 3s"], [29.9, 80.9, 2, "82% O 2s"], [30.7, 82.5, 2, "82% O 2s"], [64.8, 60.8, 5, "98% Ir 5p", "DFT's"], [65.8, 60.4, 1, "97% Ir 5p", "DFT's"], [108.2, 46.9, 2, "98% Ir 5s", "DFT's"], [525.7, 793.9, 4, "100% O 1s", "DFT's"]], "BEB_cross_section_Å²": {"12 eV": 0.203, "15 eV": 1.48, "20 eV": 4.62, "30 eV": 9.18, "50 eV": 13.3, "70 eV": 14.3, "100 eV": 14.2, "200 eV": 11.7, "500 eV": 7.06, "1000 eV": 4.33}, "its_peak": {"eV": 82, "Å²": 14.4}, "BEB_rate_coefficient_for_Maxwellian_electrons_m³_per_s": {"kT = 2 eV": 2.1e-16, "kT = 3 eV": 2.1e-15, "kT = 5 eV": 1.6e-14, "kT = 10 eV": 9.1e-14}, "agreement": "Its first level, at 10.09 eV, is 2% below ωB97M-V's vertical ionisation energy without its spin–orbit shift. Its peak is 18% above that on Hartree–Fock's levels, and its rate at kT = 3 eV is 39% above theirs."}, "in_ωB97M-V": {"dipole_moment_D": 0.28, "mean_polarisability_Å³": 11.1}, "atoms_in_ωB97X-D3(BJ)_Å": "Ir 0.000 0.000 0.000; O -0.052 1.344 -1.041; O -0.845 0.054 1.476; Cl 2.087 -0.707 0.303; Cl -0.442 -1.883 -1.098", "notes_on_the_results": {"doubts": ["ωB97M-V is 0.61 eV from CCSD(T) for the vertical ionisation energy, so the main value is unsure.", "CCSD(T) is unsure, since its triples move it by 0.63 eV for the vertical ionisation energy.", "The double hybrid lies 0.62 eV outside the other functionals' range for the vertical ionisation energy. Either side may be wrong, as where one determinant describes a species badly.", "In the reference determinant of B2GP-PLYP-D3(BJ), IrO2Cl2 is a mixture of spins (⟨S²⟩ is 0.96, against 0.75 for a pure doublet), which makes B2GP-PLYP-D3(BJ) less sure."]}, "run_times": ["ωB97X-D3(BJ) relaxations of a neutral species, with its vibrations, and its single points in four functionals and with spin–orbit coupling, and its ions at that structure, its Hartree–Fock orbitals and its dipole in small fields, in PySCF (5 atoms): 1,325 s on 8 vCPUs (AMD EPYC).", "ωB97X-D3(BJ) single points of a neutral and its cation, with the neutral's Hartree–Fock orbitals and G0W0 levels, in PySCF (5 atoms): 59 s on 4 vCPUs (AMD EPYC)."]}